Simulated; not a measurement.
{"formula": "Li3MnCr2Se6", "space_group": "C2/m", "property": "magnetocrystalline anisotropy and orbital moments", "method": {"name": "r²SCAN with spin–orbit coupling, in the projected form, by second variation, summed by tetrahedra, without the spins' canting", "program": "dft", "known_error": "On 20 ferromagnetic metals in our tests, given their measured structures and orders, it had the measured easy direction for 16 and the anisotropy constant within a factor of two for 10, but another order can reverse its sign. r²SCAN has no unique form for spins that can tilt. On 60 random magnets with small cells, in the DFT code but with smearing, older PAW data and coarser k-meshes, the spin–orbit part in its multicollinear form, which we trust less, differed from the projected form's by a median of 21%, and had the other sign for 6."}, "notes": ["The anisotropy field is 2K/M, the magnetic hardness is √(K/μ₀M²), and the bound on the energy product is for a coercivity as large as that field.", "The anisotropy is for 0 K, and includes the dipolar energy. We haven't tested the orbital moments against measurements.", "An element's sites are numbered as they come in the structure.", "The remaining notes are on the crystal's structure and ground state.", "Without a U, r²SCAN can turn an insulating sulfide or selenide with moments into a metal, as r²SCAN did GaV₄S₈ in our tests, though most such metals had no gap in HSE06 either.", "r²SCAN can give a metal moments that are too large, or that the real one lacks, and can choose the wrong order."], "values": {"anisotropy_constant_MJ_per_m3": 0.4, "anisotropy_energy_meV_per_magnetic_atom": 0.19, "easy_axis": "[0.29 0 1]", "hard_axis": "b", "direction_is_clear_of_the_k_point_error": true, "anisotropy_field_T": 1.9, "magnetic_hardness_parameter": 1.36, "bound_on_the_energy_product_kJ_per_m3": 54, "spin_magnetisation_T": 0.52, "orbital_moments_μB": {"spins along [0.29 0 1]": {"Mn": 0.022, "Cr": 0.003, "Se1": 0.009, "Se2": 0.009}, "spins along [1 0 0.04]": {"Mn": 0.019, "Cr": -0.001, "Se1": 0.007, "Se2": 0.008}}}, "structure": {"cell": {"a": 6.427, "b": 11.154, "c": 6.622, "beta": 109.05}, "sites": [["Li", "2a", 0, 0, 0], ["Li", "4g", 0, 0.337, 0], ["Mn", "2d", 0, 0.5, 0.5], ["Cr", "4h", 0, 0.1669, 0.5], ["Se", "4i", 0.2367, 0, 0.7258], ["Se", "8j", 0.2458, 0.3304, 0.7272]], "relaxed_in": "r²SCAN", "starting_structure": "a calculated one from the Alexandria database"}, "ground_state": {"method": "r²SCAN", "program": "dft", "energy_above_hull_meV_per_atom": 25, "magnetic_order": "ferromagnetic"}, "notes_on_the_results": {"notes": ["Spin–orbit coupling is added to the collinear state by second variation. In r²SCAN the spin moments within atomic spheres are Mn 4.00, Cr 2.94, Se1 −0.09, Se2 −0.09 μB. The magnetic atoms are taken to be those of Mn and Cr.", "The easiest direction is [0.29 0 1]. Spins along [1 0 0.04] cost 0.185 meV per magnetic atom more, and along b, the hardest, 0.243. The barrier between the first two is K = 0.397 MJ/m³, to within about 0.012 from the k-points and how they are summed.", "In meV per magnetic atom, the energy along [1 0 0.04] less that along [0.29 0 1] is made of +0.223 from spin–orbit coupling in second variation with smearing, +0.011 from removing the smearing and −0.049 from the dipolar fields between the atoms (without a sample's shape). Half the change in each element's spin–orbit energy is Li +0.000, Mn +0.004, Cr −0.014, Se +0.233. That splits what two elements cause together equally between them, and would add up to the first part if second order were exact.", "Orbital moments are means over a site's atoms, projected on orthogonalised (Löwdin) atomic orbitals, in second variation, and positive where parallel to the atom's spin.", "The dipolar part is summed over the spin density of the run without spin–orbit coupling. It leaves out each atom's field on itself, taking an atom to be all the points that lie nearest to it. With touching spheres as the atoms, it would be −0.048 meV per magnetic atom, in place of −0.049.", "In its projected form, r²SCAN sees the spin density only along the direction that is being tested, so a tilt of the spins away from that direction has no exchange field. Symmetry lets the spins cant when they lie along some of these directions. The projected form leaves out the energy of that canting, which can exceed the whole anisotropy, and reverse its sign.", "The finest k-mesh has 1,536 points. The directions' energies are summed on it by tetrahedra, which have no smearing but converge more slowly with the k-mesh. The density, the spin and orbital moments and the elements' shares have a Gaussian smearing of 0.1 eV. The PAW data and the cutoff, of 528 eV, are the defaults of the DFT code.", "The remaining notes are on the crystal's structure and ground state.", "The ground state's Fermi level lies about 0.7 eV below a gap of about 0.4 eV, with 1 hole between them for every 12 atoms."]}, "run_times": {"this_property": ["r²SCAN single point (12 atoms, 192 k-points, spin-polarised): 34 s on 8 vCPUs (Intel Xeon).", "NumPy and SciPy, dipolar sum over the spin density: 6 s on 8 vCPUs (Intel Xeon).", "r²SCAN single point with force-theorem magnetic anisotropy, continued from the converged state (12 atoms, 192 k-points, 1,536-point k-mesh for the non-self-consistent bands, spin-polarised): 5.4 min on 8 vCPUs (Intel Xeon).", "Together these used 48 vCPU-minutes."]}}